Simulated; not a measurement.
{"formula": "HfZr2Au", "space_group": "P4/mmm", "property": "orbital make-up of the electronic states", "method": {"name": "r²SCAN, with Löwdin's projections of the states", "program": "our DFT code", "known_error": "In our tests on 61 crystals, our DFT code and VASP agreed within 0.05 eV on a centre and 1 point on a share nine times in ten, but another choice of orbitals often changes a share by 10 to 60% of itself, and typically moves a centre by 0.1 eV, or by 0.3 for an early metal's d and 0.7 for a metal's p."}, "notes": ["Our DFT code projects the states on free atoms' orbitals, made orthogonal by Löwdin's method, and our own script averages over energy, so counts and shares are approximate.", "A shell's centre is the mean energy of the middle 80% of its filled states, over all its element's atoms, and its marks are the means around their 10% and 90% points. Its count includes its share of the bonds, so a formally empty shell has one too.", "Energies are from the Fermi level, and states are counted down to −12 eV, or −17 for Hf 5d and Zr 4d. A shell may have gaps between its marks, so its centre is a mean and needn't be a level. Weight in a distant band can pull a mark far out, and the centre too.", "Densities of states are of both spins, and are converged to about 5%, except beside narrow peaks and in dips. Those at the Fermi level are averaged over about 0.1 eV, so beside a steep edge they take in its tail.", "The rest of the states lies in shells that aren't named, such as most elements' outer s, or in no orbital, as between the atoms. Most metals' empty p shells aren't projected on, so their neighbours' counts and shares take in part of that weight.", "These states are calculated without spin–orbit coupling, which would split Au 5d and Hf 5d."], "values": {"filled_shells": {"Hf 5d": {"electrons_per_atom": 3.0, "centre_eV": -1.38, "lower_mark_eV": -2.8, "upper_mark_eV": -0.5}, "Zr 4d": {"electrons_per_atom": 3.1, "centre_eV": -1.64, "lower_mark_eV": -4.9, "upper_mark_eV": -0.3}, "Au 5d": {"electrons_per_atom": 9.6, "centre_eV": -5.28, "lower_mark_eV": -6.0, "upper_mark_eV": -3.8}}, "states_at_the_fermi_level_per_eV_per_atom": 0.68, "mean_states_per_eV_per_atom_in_ranges_from_the_fermi_level": {"−1.5 to 0 eV": 1.06, "−0.3 to 0 eV": 0.72, "0 to 0.3 eV": 0.87, "0 to 1.5 eV": 0.91}, "shares_at_the_fermi_level_percent": {"Zr 4d": 63, "Hf 5d": 13, "Au 5d": 2, "the rest": 22}, "states_at_the_fermi_level_per_eV_per_atom_of_its_element": {"Hf 5d": 0.36, "Zr 4d": 0.85, "Au 5d": 0.048}}, "structure": {"cell": {"a": 3.213, "c": 8.246}, "sites": [["Hf", "1a", 0, 0, 0], ["Zr", "2h", 0.5, 0.5, 0.2644], ["Au", "1b", 0, 0, 0.5]], "relaxed_in": "r²SCAN", "starting_structure": "a calculated one from the Alexandria database"}, "ground_state": {"method": "r²SCAN", "program": "our DFT code", "energy_above_hull_meV_per_atom": 36, "magnetic_order": "none"}, "notes_on_the_results": {"notes": ["Within 1.5 eV of the Fermi level the density of states, per eV and atom and averaged over about 0.1 eV, is highest (1.50) at −1.00 eV. It stays above half of that from −1.78 to −0.18 eV, which reaches beyond those 1.5 eV. Within 1.5 eV of the Fermi level it is lowest (0.50) at +0.55 eV."]}, "run_times": {"this_property": ["Our DFT code, r²SCAN single point with density of states (4 atoms, 605 k-points, 3,200-point k-mesh for the density of states): 24 s on 4 vCPUs (AMD EPYC)."]}}